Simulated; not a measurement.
{"formula": "RuPt5", "space_group": "C2/m", "property": "plasma frequency and Fermi velocity", "method": {"name": "r²SCAN", "program": "The DFT code and BoltzTraP2 26.3.1", "known_error": "In our tests on 28 metals, its plasma frequencies missed the measured ones by 13% in the median and were mostly too high, most of all in the magnets Fe and FeSn, at 1.7 and 2.6 times the measured."}, "notes": ["BoltzTraP2 interpolated the bands from 15811 irreducible k-points. The sums over the Fermi surface are at 300 K, without spin–orbit coupling. The plasma frequency is Drude's, unscreened. All electrons are taken to have one mean free path λ, which isn't calculated. Correlations that make electrons heavier are left out.", "These are the figures of the magnetic order that is given, and can change much with that order.", "The remaining notes are on the crystal's structure and ground state.", "A non-collinear magnetic order, of which none was calculated, may be lower.", "The magnetic orders were compared without spin–orbit coupling, which is strong on Ru, and can change which is lowest.", "r²SCAN can give a metal moments that are too large, or that the real one lacks, and can choose the wrong order."], "caution": "The crystal's structure or ground state is in some doubt; see the notes after the results.", "values": {"plasma_frequency_eV": 4.86, "rms_fermi_velocity_1e5_m_per_s": 3.11, "resistivity_times_mean_free_path_1e-16_ohm_m2": 7.23, "lowest_plasma_frequency_eV": 3.95, "highest_plasma_frequency_eV": 6.16, "resistivity_times_mean_free_path_along_best_axis_1e-16_ohm_m2": 4.71, "resistivity_times_mean_free_path_along_worst_axis_1e-16_ohm_m2": 10.3}, "structure": {"cell": {"a": 12.11, "b": 2.764, "c": 5.54, "beta": 103.08}, "sites": [["Ru", "2a", 0, 0, 0], ["Pt", "2c", 0, 0, 0.5], ["Pt", "4i", 0.3355, 0, 0.6719], ["Pt", "4i", 0.3368, 0, 0.1648]], "relaxed_in": "r²SCAN", "starting_structure": "a calculated one from the Alexandria database"}, "ground_state": {"method": "r²SCAN", "program": "dft", "energy_above_hull_meV_per_atom": 28, "magnetic_order": "antiferromagnetic"}, "notes_on_the_results": {"notes": ["The plasma frequency is 6.16 eV along b, 4.17 at 6° from c and 3.95 at 6° from the normal to the bc plane, with a root mean square of 4.86. On their own k-mesh, these sums have 1.41 states per eV and atom at the Fermi level.", "The resistivity times λ is 4.71 × 10⁻¹⁶ Ω m² along b, 9.43 at 6° from the normal to the ab plane and 10.3 at 6° from a, with a harmonic mean of 7.23.", "The remaining notes are on the crystal's structure and ground state.", "Another structure of this formula, one from Alexandria in space group P4/mmm, lies 21 meV per atom below the crystal."]}, "run_times": {"this_property": ["r²SCAN single point with band energies, 79 runs (12 atoms, 640 k-points, spin-polarised): from 44 s (bands at 111 k-points) to 2.3 min (bands at 361 k-points) on 16 vCPUs, summing to 77 min.", "BoltzTraP2, band interpolation and Boltzmann transport, 4 runs (12 atoms, 36 bands): from 8 s (111 irreducible k-points) to 53 s (2,378 irreducible k-points) on 4 vCPUs (AMD EPYC), summing to 87 s.", "BoltzTraP2, band interpolation and Boltzmann transport, 2 runs (12 atoms, 36 bands): 2.9 min (7,229 irreducible k-points) and 16 min (15,811 irreducible k-points) on 32 vCPUs.", "Together these used 31 vCPU-hours."]}}